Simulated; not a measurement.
{"formula": "SrB2O4", "space_group": "Pbcn", "property": "point defect", "of": {"defect": "interstitial H"}, "method": {"name": "HSE06 supercell at one k-point, with the atoms held where r²SCAN left them after a search in PBEsol, and corrected for its size", "program": "VASP 6.6.1, with our DFT code for the band gap and the permittivities, and pydefect 0.10.1 for the correction", "known_error": "Hydrogen's levels were 0.09 eV from measured ones on average in eight semiconductors, though in wide gaps it came out deep where a shallow state is also seen."}, "notes": ["Charges from +1 to −1 were calculated, in a supercell of 112 atoms whose images lie 10.9 Å apart. There, at one mean-value k-point, away from Γ, VASP relaxed eleven defect structures with PBEsol, and then, with r²SCAN, the best at each charge that the defect held. A relaxation stops, often at its first step in the second functional, once it is predicted to gain under 4 meV more in the first or 8 meV in the second, and that gain is counted. One that runs out of steps may have up to 50 meV left. The size correction (after Kumagai and Oba) uses a static permittivity of 5.4 to 7.4 by axis.", "Only its likeliest places were calculated, so a lower one may have been missed. Only the nearest neighbours are listed, so longer bonds may be left out.", "The remaining notes are on the crystal's structure and ground state.", "A real form can lie above another if it is made at high pressure or temperature. DFT can also misrank two forms, as r²SCAN puts rutile above anatase, and hcp Co above bcc.", "The gap in r²SCAN is typically 20 to 30% too narrow, by our tests."], "caution": "Some of these results are doubtful; see the notes after them.", "structure": {"cell": {"a": 12.033, "b": 4.343, "c": 6.583}, "sites": [["Sr", "4c", 0, 0.2382, 0.25], ["B", "8d", 0.1943, 0.3305, 0.6262], ["O", "8d", 0.091, 0.2364, 0.5944], ["O", "8d", 0.2112, 0.3503, 0.1471]], "relaxed_in": "r²SCAN", "starting_structure": "a measured one from the Crystallography Open Database"}, "values": {"host_band_gap_eV": 6.83, "stable_charges": [1, -1], "transition_levels": [{"charges": "+1/-1", "above_valence_band_eV": 4.07, "below_conduction_band_eV": 2.76}]}, "ground_state": {"method": "r²SCAN", "program": "our DFT code", "energy_above_hull_meV_per_atom": 7, "magnetic_order": "none"}, "notes_on_the_results": {"notes": ["VASP then ran HSE06 on three of the defect's structures and on the perfect cell, with the atoms held. Those are the states that were stable in r²SCAN or might become so, and the hybrid hasn't tested any other charge. The valence-band top is the perfect cell's highest level, moved by r²SCAN's step from its k-point to the true top, and the gap of 6.8 eV is HSE06's by our DFT code.", "As the Fermi level rises through the gap, the defect's charge goes from +1 to −1. (+1/−1) lies 4.07 eV above the valence-band top and 2.76 eV below the conduction-band bottom. It takes more than one electron at once (negative U), and there the charge 0 lies 1.39 eV higher.", "Counting from the valence-band top, the study from r²SCAN's energies, in the same gap, has (+1/−1) at 3.96 eV.", "At a charge of +1, it has 1 O at 1.02 Å. At a charge of −1, it has 1 B at 1.26 Å.", "HSE06 often makes so wide a gap too narrow, by a few tenths of an eV or, in the widest, by over 2 eV, so levels may lie further from one edge or both than is given, and one just inside the true gap may be missed.", "The remaining notes are on the crystal's structure and ground state.", "The crystal lies 7 meV per atom above another structure of this formula, one built by analogy with a form of SrB₂S₄, in space group P2_1/c."]}, "run_times": {"this_property": ["Our DFT code, r²SCAN single point (28 atoms, 24 k-points): 12 s on 4 vCPUs (Intel Xeon 6975P-C).", "Our DFT code, HSE06 single point with band energies (28 atoms, 30 k-points, bands at 1 k-point): 88 s on 16 vCPUs (AMD EPYC).", "Our DFT code, r²SCAN single point with band energies (28 atoms, 64 k-points, bands at 4 k-points): 18 s on 4 vCPUs (AMD EPYC).", "Our DFT code, r²SCAN DFPT Γ-point phonons, permittivity and Born charges with their ground state (28 atoms, 24 k-points, further k-points of its own for the field's response): 5 s on one H100 GPU.", "pydefect, finite-size charge corrections, 13 runs: 2 to 4 s each on 4 vCPUs (AMD EPYC), summing to 32 s.", "Its runs, timed or not, include those on the perfect crystal, and the semilocal search for the defect's structures."]}}